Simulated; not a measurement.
{"formula": "Cs3MnO3", "space_group": "P-1", "property": "magnetic ordering temperature, exchange couplings and magnons", "method": {"name": "r²SCAN linear response, with a classical Monte Carlo", "program": "The DFT code and UppASD 6.0.2", "known_error": "On insulators it came within a fifth of the measured ordering temperature for 10 of 16 in our first test, but within a quarter for only 3 of 11 in a second, where it gave 0.5 to 5 times the measured one."}, "notes": ["The spins are turned slightly, with all the electrons free to relax, and the energy is mapped on E = −Σ J e·e over pairs of unit vectors, so a positive J favours parallel spins.", "The response is on a k-mesh of 64 points, with 152 empty bands and a smearing of 0.05 eV.", "The response leaves out the U with which the crystal was relaxed.", "The Curie–Weiss temperature is much rougher than an ordering temperature, and can have the wrong sign where couplings compete.", "A coupling's neighbours are the number of such pairs that an atom of its first site has, on average.", "With the same couplings, quantum spins S would have mean-field and Curie–Weiss temperatures (S + 1)/S times as large as these classical ones.", "For Cr, Mn, Fe and Ni, r²SCAN's couplings are about 1.1 to 1.7 times too strong (judging by Alaei et al., arXiv:2504.15764). Classical spins order too low, which partly hides that in the temperature.", "The remaining notes are on the crystal's structure and ground state.", "In our tests on oxides, the gap in r²SCAN with a U missed measured ones by 0.5 eV on average, and was about as often too wide as too narrow.", "r²SCAN+U can choose the wrong magnetic order, or give one to a crystal that really has none."], "values": {"neel_temperature_K": null, "mean_field_temperature_K": null, "curie_weiss_temperature_K": -170, "model_keeps_the_order": true, "magnon_bandwidth_meV": null, "mean_spins_with_what_they_induce_μB": {"Mn": 3.95}, "chief_couplings": [{"pair": "Mn–Mn", "distance_Å": 2.85, "neighbours": 1, "spins": "opposed", "J_meV": -43.9}, {"pair": "Mn–Mn", "distance_Å": 6.48, "neighbours": 1, "spins": "opposed", "J_meV": -0.1}, {"pair": "Mn–Mn", "distance_Å": 7.67, "neighbours": 1, "spins": "opposed", "J_meV": -0.14}, {"pair": "Mn–Mn", "distance_Å": 9.51, "neighbours": 2, "spins": "parallel", "J_meV": 0.1}, {"pair": "Mn–Mn", "distance_Å": 9.51, "neighbours": 1, "spins": "opposed", "J_meV": 0.0}]}, "structure": {"cell": {"a": 6.985, "b": 7.404, "c": 7.367, "alpha": 78.3, "beta": 63.3, "gamma": 89.5}, "sites": [["Cs", "2i", 0.0098, 0.1581, 0.1455], ["Cs", "2i", 0.432, 0.9542, 0.2912], ["Cs", "2i", 0.4607, 0.5345, 0.7484], ["Mn", "2i", 0.006, 0.6476, 0.3392], ["O", "2i", 0.141, 0.5998, 0.5243], ["O", "2i", 0.2219, 0.2292, 0.6764], ["O", "2i", 0.2382, 0.7759, 0.0948]], "relaxed_in": "r²SCAN+U (U = 1.7 eV on Mn)", "starting_structure": "a calculated one from the Open Quantum Materials Database"}, "ground_state": {"method": "r²SCAN+U", "program": "dft", "energy_above_hull_meV_per_atom": 0, "magnetic_order": "antiferromagnetic"}, "notes_on_the_results": {"notes": ["In this calculation it is an insulator.", "All of one atom's couplings add up to: Mn +44.6 meV. In such a sum each counts as positive where it favours this order. The model fades them out between 7 and 14 Å, and each sum is of the faded ones, though the chief couplings are given whole. In the model, parallel spins lie 44 meV per spin above this order, with the structure held.", "In the model this order is stable against every small turn, so no spiral, canting or other order lies lower.", "In a classical Monte Carlo (UppASD) it is disordered even at a twenty-fifth of the 172 K of mean field, so no ordering temperature or magnons are given. Its couplings of over a twentieth of the strongest join the spins only into small groups."]}, "run_times": {"this_property": ["r²SCAN single point (14 atoms, 48 k-points, spin-polarised, light settings): 23 s on 16 vCPUs (AMD EPYC).", "r²SCAN single point with exchange couplings (14 atoms, 64 k-points, spin-polarised): 5.0 min on 16 vCPUs (AMD EPYC).", "UppASD, classical Heisenberg Monte Carlo temperature scan with the model's ground state and spin waves (2 spins and 69 couplings per cell, supercells of some thousands of spins): 5 s on 16 vCPUs (Intel Xeon).", "Together these used 88 vCPU-minutes."]}}